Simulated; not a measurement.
{"formula": "DyCuAs2", "space_group": "P4/nmm", "property": "orbital make-up of the electronic states", "method": {"name": "r²SCAN, with Löwdin's projections of the states", "program": "our DFT code", "known_error": "In our tests on 61 crystals, our DFT code and VASP agreed within 0.05 eV on a centre and 1 point on a share nine times in ten, but another choice of orbitals often changes a share by 10 to 60% of itself, and typically moves a centre by 0.1 eV, or by 0.3 for an early metal's d and 0.7 for a metal's p."}, "notes": ["Our DFT code projects the states on free atoms' orbitals, made orthogonal by Löwdin's method, and our own script averages over energy, so counts and shares are approximate.", "A shell's centre is the mean energy of the middle 80% of its filled states, over all its element's atoms, and its marks are the means around their 10% and 90% points. Its count includes its share of the bonds, so a formally empty shell has one too.", "Energies are from the Fermi level, and states are counted down to −12 eV, or −17 for Dy 5d, As 4s and As 4p. A shell may have gaps between its marks, so its centre is a mean and needn't be a level. Weight in a distant band can pull a mark far out, and the centre too.", "Densities of states are of both spins, and are converged to about 5%, except beside narrow peaks and in dips. Those at the Fermi level are averaged over about 0.1 eV, so beside a steep edge they take in its tail.", "The rest of the states lies in shells that aren't named, such as most elements' outer s, or in no orbital, as between the atoms. Most metals' empty p shells aren't projected on, so their neighbours' counts and shares take in part of that weight.", "The d shell of Dy is wide enough to take in part of the neighbours' states, so its weight in the filled states and at the Fermi level can be too high.", "The remaining notes are on the crystal's structure and ground state.", "Dy is calculated as trivalent, with its 4f electrons held in the core, so their moment and levels are left out. Its PAW file is pslibrary's, regenerated with an added f projector that was set by agreement with VASP."], "structure": {"origin_choice": 2, "cell": {"a": 3.878, "c": 9.87}, "sites": [["Dy", "2c", 0.25, 0.25, 0.2641], ["Cu", "2a", 0.75, 0.25, 0], ["As", "2b", 0.75, 0.25, 0.5], ["As", "2c", 0.25, 0.25, 0.8418]], "relaxed_in": "r²SCAN", "starting_structure": "a measured one from the Crystallography Open Database"}, "values": {"filled_shells": {"Dy 5d": {"electrons_per_atom": 2.2, "centre_eV": null, "lower_mark_eV": null, "upper_mark_eV": -0.8}, "Cu 3d": {"electrons_per_atom": 9.7, "centre_eV": -3.03, "lower_mark_eV": -4.3, "upper_mark_eV": -1.6}, "As 4s": {"electrons_per_atom": 1.6, "centre_eV": -11.1, "lower_mark_eV": -12.8, "upper_mark_eV": -6.1}, "As 4p": {"electrons_per_atom": 3.7, "centre_eV": -3.29, "lower_mark_eV": -6.2, "upper_mark_eV": -0.9}}, "states_at_the_fermi_level_per_eV_per_atom": 0.21, "mean_states_per_eV_per_atom_in_ranges_from_the_fermi_level": {"−1.5 to 0 eV": 0.51, "−0.3 to 0 eV": 0.23, "0 to 0.3 eV": 0.18, "0 to 1.5 eV": 0.15}, "shares_at_the_fermi_level_percent": {"As 4p": 61, "Dy 5d": 18, "Cu 3d": 12, "As 4s": 6, "the rest": 3}, "states_at_the_fermi_level_per_eV_per_atom_of_its_element": {"Dy 5d": 0.15, "Cu 3d": 0.1, "As 4s": 0.024, "As 4p": 0.25}}, "ground_state": {"method": "r²SCAN", "program": "our DFT code", "energy_above_hull_meV_per_atom": 0, "magnetic_order_without_4f_moments": "none"}, "notes_on_the_results": {"notes": ["Part of Dy 5d lies far down, among the s bands, which pull its lower mark down to −10.1 eV, and can pull its centre too, which comes out at −3.29 eV, so neither is given as a value.", "Within 1.5 eV of the Fermi level the density of states, per eV and atom and averaged over about 0.1 eV, is highest (0.84) at the lower end of that range. Within 1.5 eV of the Fermi level it is lowest (0.10) at +0.60 eV."]}, "run_times": {"this_property": ["Our DFT code, r²SCAN single point with density of states (8 atoms, 324 k-points, 2,023-point k-mesh for the density of states): 27 s on 16 vCPUs (AMD EPYC)."]}}